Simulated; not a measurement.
{"formula": "Fe6Ga2N", "space_group": "P4/mmm", "property": "magnetic moments under pressure", "method": {"name": "r²SCAN, from cells of slightly less and more volume with the shape and atoms relaxed, at 0 K", "program": "dft", "known_error": "In our tests of r²SCAN on three strongly magnetic metals, the net moment's fall with pressure was within 12% of the measured one in two of them, but three times too small in YFe₂, and in 29 crystals whose d ln m/d ln V was 1 or more, another meta-GGA found no magnetic order in half, and typically differed by a factor of two in the rest."}, "notes": ["The remaining notes are on the crystal's structure and ground state.", "r²SCAN can give a metal moments that are too large, or that the real one lacks, and can choose the wrong order.", "r²SCAN puts the magnetic metals Cr, Fe and Co too low in energy beside many of their compounds, so this crystal's energy above the hull may be too high."], "caution": "Some of these results are doubtful; see the notes after them.", "structure": {"cell": {"a": 3.831, "c": 7.089}, "sites": [["Fe", "2e", 0, 0.5, 0.5], ["Fe", "2f", 0, 0.5, 0], ["Fe", "2g", 0, 0, 0.2762], ["Ga", "2h", 0.5, 0.5, 0.2603], ["N", "1a", 0, 0, 0]], "relaxed_in": "r²SCAN", "starting_structure": "a calculated one, made by putting other elements into a structure from the Materials Project or the Crystallography Open Database and relaxing it with the learned potential PET-OMat"}, "values": {"log_moment_slope_with_log_volume": 0.87, "hydrostatic_bulk_modulus_GPa": 161}, "ground_state": {"method": "r²SCAN", "program": "dft", "energy_above_hull_meV_per_atom": 99, "magnetic_order": "ferrimagnetic"}, "notes_on_the_results": {"notes": ["With 2% less and more volume (steps of 0.02 in ln V), and the shape and atoms relaxed, in the same magnetic order, the pressure changes by +3.36 and −3.06 GPa, which is a bulk modulus of 161 GPa. Each 1% of volume changes a by 0.30% and c by 0.39%.", "The integral of the spin density's size, which is 1.85 μB per atom, changes by −1.76% when squeezed and by +1.72% when stretched, so d ln m/d ln V is 0.87. The net moment changes by −0.042 and +0.043 μB per formula unit.", "Its elastic constants didn't settle whether the structure is mechanically stable, and these results are for it with its symmetry kept."]}, "run_times": {"this_property": ["r²SCAN relaxation in a fixed cell, 5 runs (9 atoms, 810 k-points, spin-polarised): from 11 s (1 step) to 21 s (4 steps) on 16 vCPUs (AMD EPYC), summing to 81 s."]}}